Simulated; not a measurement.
{"formula": "C14H20Cl2N2Na2O7S2", "space_group": "C2", "property": "orbital make-up of the electronic states", "method": {"name": "r²SCAN+rVV10, with Löwdin's projections of the states", "program": "our DFT code", "known_error": "In our tests on 61 crystals, our DFT code and VASP agreed within 0.05 eV on a centre and 1 point on a share nine times in ten, but another choice of orbitals often changes a share by 10 to 60% of itself, and typically moves a centre by 0.1 eV, or by 0.3 for an early metal's d and 0.7 for a metal's p."}, "notes": ["Our DFT code projects the states on free atoms' orbitals, made orthogonal by Löwdin's method, and our own script averages over energy, so counts and shares are approximate.", "A shell's centre is the mean energy of the middle 80% of its filled states, over all its element's atoms, and its marks are the means around their 10% and 90% points. Its count includes its share of the bonds, so a formally empty shell has one too.", "Energies are from the valence-band top, and states are counted down to −12 eV. A shell may have gaps between its marks, so its centre is a mean and needn't be a level. Weight in a distant band can pull a mark far out, and the centre too.", "The shares of the highest filled and the lowest empty state are means over any states that are degenerate with them. Those within 0.3 eV can differ, since a flatter band nearby can outweigh that state.", "The rest of the states lies in shells that aren't named, such as most elements' outer s, or in no orbital, as between the atoms. Most metals' empty p shells aren't projected on, so their neighbours' counts and shares take in part of that weight.", "The remaining notes are on the crystal's structure and ground state.", "The gap in r²SCAN+rVV10 is typically 20 to 30% too narrow, by our tests."], "caution": "Some of these results are doubtful; see the notes after them.", "values": {"filled_shells": {"C 2p": {"electrons_per_atom": 2.9, "centre_eV": -4.45, "lower_mark_eV": -8.9, "upper_mark_eV": -0.9}, "O 2p": {"electrons_per_atom": 4.9, "centre_eV": -3.67, "lower_mark_eV": -7.4, "upper_mark_eV": -1.6}, "N 2p": {"electrons_per_atom": 3.7, "centre_eV": -2.79, "lower_mark_eV": -7.1, "upper_mark_eV": 0.0}, "H 1s": {"electrons_per_atom": 0.6, "centre_eV": -5.48, "lower_mark_eV": -8.9, "upper_mark_eV": -2.9}, "S 3p": {"electrons_per_atom": 1.5, "centre_eV": -6.95, "lower_mark_eV": -10.4, "upper_mark_eV": -3.8}, "Cl 3p": {"electrons_per_atom": 4.9, "centre_eV": -2.99, "lower_mark_eV": -6.7, "upper_mark_eV": -0.6}}, "shares_within_0.3_eV_of_the_valence_band_top_percent": {"N 2p": 54, "Cl 3p": 24, "O 2p": 12, "C 2p": 6, "S 3p": 1, "H 1s": 1, "the rest": 3}, "shares_within_0.3_eV_of_the_conduction_band_bottom_percent": {"C 2p": 67, "Cl 3p": 7, "N 2p": 6, "S 3p": 4, "O 2p": 4, "H 1s": 2, "the rest": 10}, "shares_of_the_highest_filled_state_percent": {"N 2p": 53, "Cl 3p": 23, "O 2p": 11, "C 2p": 8, "S 3p": 1, "H 1s": 1, "the rest": 3}, "shares_of_the_lowest_empty_state_percent": {"C 2p": 73, "S 3p": 4, "N 2p": 4, "Cl 3p": 4, "O 2p": 4, "H 1s": 3, "the rest": 9}}, "structure": {"cell": {"a": 10.746, "b": 6.477, "c": 14.363, "beta": 100.43}, "sites": [["Na", "4c", 0.1442, -0.002, 0.9748], ["C", "4c", 0.0427, 0.8678, 0.6962], ["C", "4c", 0.0972, 0.8837, 0.3361], ["C", "4c", 0.1398, 0.4165, 0.5971], ["C", "4c", 0.146, 0.9651, 0.4252], ["C", "4c", 0.1854, 0.8204, 0.2805], ["C", "4c", 0.1851, 0.3377, 0.6866], ["C", "4c", 0.2247, 0.4803, 0.5407], ["O", "2a", 0, 0.2732, 0], ["O", "4c", 0.0593, 0.8691, 0.1061], ["O", "4c", 0.2068, 0.6738, 0.9093], ["O", "4c", 0.2457, 0.1625, 0.8666], ["N", "4c", 0.0422, 0.529, 0.1683], ["H", "4c", 0.0165, 0.3663, 0.0546], ["H", "4c", 0.0385, 0.4295, 0.5734], ["H", "4c", 0.071, 0.7079, 0.7114], ["H", "4c", 0.0739, 0.955, 0.7612], ["H", "4c", 0.0929, 0.9259, 0.6421], ["H", "4c", 0.0803, 0.0181, 0.469], ["H", "4c", 0.1202, 0.2902, 0.7318], ["H", "4c", 0.1278, 0.6098, 0.8774], ["H", "4c", 0.1916, 0.5422, 0.4704], ["H", "4c", 0.2527, 0.7074, 0.8591], ["S", "4c", 0.1374, 0.7171, 0.1648], ["Cl", "4c", 0.1159, 0.3354, 0.2445]], "relaxed_in": "r²SCAN+rVV10", "starting_structure": "a measured one from the Crystallography Open Database"}, "ground_state": {"method": "r²SCAN+rVV10", "program": "our DFT code", "energy_above_hull_meV_per_atom": 270, "magnetic_order": "none"}, "notes_on_the_results": {"notes": ["What a shell has below the lowest energy that is counted, as in the 2s bands of N, O and F, is left out, so its count can be short. That limit may run through a band here, so the marks and centres of S 3p may depend on it.", "The remaining notes are on the crystal's structure and ground state.", "Its volume ends 5% smaller than in the measured structure from which it began. The calculation leaves out thermal and zero-point expansion."]}, "run_times": {"this_property": ["Our DFT code, r²SCAN+rVV10 single point with density of states (49 atoms, 75 k-points, 400-point k-mesh for the density of states): 2.2 min on 16 vCPUs (AMD EPYC)."]}}